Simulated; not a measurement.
{"material": "amorphous SiO₂/largely crystalline HfO₂ with an oxide layer of 50% Ba and 50% Tl, at 10.9×10¹⁴ cations/cm²", "family": "thinner and thicker dipole layers between amorphous silica and largely crystalline hafnia", "design": {"dopant": "Tl", "codopant": "Ba", "share": 50, "cations": 12}, "added_cations_1e14_per_cm2": {"Ba": 5.44, "Tl": 5.44}, "method": "Learned potentials made this structure. NEP89 quenched the two films, and PET-MAD relaxed them, and then, with every mass set to 25 u, melted the middle of the stack at 5000 K, held it at 3200 K for 4.5 ps, cooled it to 1400 K in 9 ps and then to 100 K, and relaxed it. r²SCAN at 500 eV (PAW, Γ point, dipole correction) then relaxed it for up to 12 steps, towards 0.12 eV/Å. Atoms tagged 0 stayed where the potentials put them, and those tagged 2 moved as one body. The undoped stacks' and crystalline oxides' values were calculated beforehand in the DFT code, with the same PAW files. A threshold shift is the vacuum step of a blank, which is the same stack with a layer of HfO₂, less this stack's. The blank's layer has as many cations as this one. What HSE06 adds to the blank is taken from a blank with eight. No cell was tested for whether bonds still join the silica to the hafnia.", "check_against_measurements": "At this dose the method failed its check. With La, Al and Y, mean shifts from the blank were 0.37 V off, where predicting no shift gives 0.29, though the three came out in the measured order. From the stack with no layer, which wasn't the check's zero, they were 0.20 V off. The measured values were interpolated or scaled from other doses, and the other elements and quantities are unchecked at this one. No measured shift was compared for Ba. No measured shift was compared for Tl.", "limits": "There is no silicon channel, gate metal or fixed charge, and the layer was put at the interface by hand. The potentials have no explicit long-range electrostatics. PET-MAD's energies favour large dipoles more than r²SCAN's do, so it probably exaggerates differences between layers. The slab's free faces can set its gap. The melt's height is fixed by an assumed volume for each oxide, which the added thickness mostly repeats.", "note": "This is one small glass. Its step scatters from glass to glass by 0.6 to 1.2 V, depending on the layer, so only the mean of many is a prediction. A state's shares are as the DFT code divides it among the atoms, and another division would give other shares.", "zero_of_the_shifts": "The blank only adds HfO₂ to HfO₂, which should shift nothing, yet its vacuum step lies 0.41 ± 0.05 V from that of the stack with no layer, for an unknown cause. So the zero of these shifts is unsure by about that much, and those from the blank were mostly more negative than the measured ones.", "threshold_shift_of_all_cells_V": {"mean": -1.543, "standard_error": 0.081, "cells": 124, "mean_from_the_stack_with_no_layer": -1.138}, "r2SCAN": {"vacuum_step_hafnia_less_silica_eV": -1.157, "slab_gap_eV": 2.342, "highest_filled_state_shares": {"O": 0.67, "Si": 0.0, "Hf": 0.01, "Ba": 0.04, "Tl": 0.28}, "lowest_empty_state_shares": {"O": 0.23, "Si": 0.01, "Hf": 0.0, "Ba": 0.15, "Tl": 0.6}, "threshold_shift_V": -0.393, "largest_force_left_eV_per_angstrom": 0.213, "dopants": {"Ba": {"effective_coordination_number": 4.45, "oxygen_bond_angstrom": 2.606, "share_of_its_oxygens_on_Si": 0.47, "share_of_its_oxygens_on_Hf": 0.47}, "Tl": {"effective_coordination_number": 2.83, "oxygen_bond_angstrom": 2.506, "share_of_its_oxygens_on_Si": 0.58, "share_of_its_oxygens_on_Hf": 0.37}}, "Si_O_Si_bridges": 43, "oxygens_on_one_Si": 10, "O_O_bonds": 0}, "structure_from_the_learned_potentials": {"cell_angstrom": [10.5, 10.5, 31.0], "elements": "O Si Si O O O Si O O O O Si O Si Si O Si Si O O O Si Si O O O O O O O O O Si O O O Si Si O O O Si O O O O Si O Si O Si O O O O Si O O Si Si O O Si Si O O Si O Si O O O Hf O O Hf O O Hf O O O Hf Hf Hf O O Hf O O Hf O O Hf O O O Hf O O O O O O Hf Hf O O O O O O O O O O O Hf Hf O O O O O O Hf Hf O O Hf O O Hf Hf Hf O O O O Hf O Hf Hf Hf Ba O O Tl O Ba O O Tl O O Tl Ba Tl Ba Tl Ba Tl Ba O O", "tags": "110111100111101011111011101101111001010000000011000001100111110010010000122122112221122122111222111111122111211212221221112122122211222221111221111111111111111111111", "positions_angstrom": [[1.581, 2.6, 9.663], [2.074, 8.322, 9.404], [0.545, 3.571, 8.907], [0.523, 2.628, 12.15], [10.287, 4.392, 10.066], [5.845, 3.688, 12.045], [4.794, 2.386, 11.766], [4.433, 6.752, 5.32], [5.133, 9.379, 5.816], [9.798, 1.068, 10.508], [4.83, 5.438, 9.558], [9.632, 5.636, 10.868], [9.506, 0.76, 13.25], [8.955, 9.348, 6.957], [5.656, 8.784, 18.072], [5.259, 4.156, 5.376], [1.758, 9.63, 11.896], [10.026, 9.922, 14.105], [3.324, 9.221, 12.256], [5.624, 9.944, 10.633], [5.068, 1.889, 10.215], [8.358, 6.497, 8.21], [4.41, 8.931, 10.992], [8.953, 8.742, 14.033], [5.008, 1.353, 12.932], [4.256, 7.725, 7.757], [8.927, 6.572, 9.727], [8.263, 5.164, 11.8], [6.817, 6.023, 8.134], [3.212, 2.955, 11.733], [0.932, 9.528, 13.26], [5.648, 9.13, 19.744], [5.865, 0.634, 9.517], [9.848, 2.943, 7.933], [9.446, 10.3, 8.171], [5.01, 7.521, 11.376], [4.066, 5.213, 5.754], [1.838, 2.231, 11.216], [5.896, 3.523, 7.786], [5.955, 1.586, 5.861], [10.474, 4.151, 5.643], [6.244, 3.152, 6.24], [1.408, 8.662, 7.994], [2.59, 8.597, 5.753], [10.284, 9.016, 6.031], [8.441, 7.936, 7.53], [7.361, 3.844, 11.444], [8.298, 2.646, 11.994], [6.064, 0.06, 6.474], [7.864, 3.404, 6.054], [1.165, 8.214, 6.46], [2.559, 4.74, 5.306], [1.379, 4.453, 7.81], [7.434, 0.976, 9.442], [1.96, 0.645, 11.385], [1.242, 4.994, 6.258], [0.971, 6.608, 6.289], [2.536, 6.722, 9.412], [9.628, 1.714, 11.967], [8.797, 0.074, 9.645], [8.528, 9.279, 10.469], [7.164, 4.025, 9.86], [9.262, 3.897, 6.718], [3.867, 6.323, 8.547], [3.427, 9.156, 9.705], [5.434, 0.229, 7.974], [4.122, 8.143, 6.159], [1.17, 8.674, 10.71], [6.134, 4.733, 8.848], [9.126, 5.378, 7.36], [7.634, 10.082, 6.317], [3.843, 5.244, 7.353], [3.835, 2.508, 20.308], [5.57, 7.798, 23.877], [5.569, 0.022, 23.683], [0.292, 2.22, 20.136], [9.07, 7.798, 23.875], [7.322, 5.312, 25.638], [0.341, 7.765, 19.94], [0.248, 2.174, 18.169], [9.072, 0.021, 23.684], [0.319, 2.871, 25.688], [9.07, 4.019, 25.265], [8.95, 5.205, 21.57], [7.293, 2.504, 20.358], [3.819, 5.312, 25.638], [9.068, 2.547, 23.875], [3.821, 7.756, 20.137], [3.819, 8.12, 25.69], [7.319, 2.87, 25.694], [9.094, 10.211, 21.572], [0.317, 1.168, 22.012], [9.078, 8.957, 19.85], [9.071, 9.268, 25.267], [0.32, 8.12, 25.69], [0.321, 0.063, 25.641], [0.329, 9.104, 21.689], [2.19, 5.242, 21.592], [5.594, 6.55, 20.12], [2.1, 8.94, 19.91], [7.354, 6.488, 21.995], [7.267, 1.194, 22.024], [4.253, 7.949, 18.071], [0.319, 5.313, 25.638], [2.07, 4.018, 25.265], [7.37, 7.721, 20.199], [3.819, 3.979, 21.734], [5.52, 1.252, 20.035], [7.32, 0.061, 25.641], [3.904, 9.154, 21.653], [7.292, 3.976, 21.82], [9.072, 5.272, 23.681], [3.84, 1.17, 22.038], [2.071, 0.021, 23.684], [5.57, 5.272, 23.682], [5.57, 2.547, 23.878], [7.293, 9.151, 21.686], [5.57, 4.019, 25.265], [7.319, 6.683, 24.165], [2.211, 6.397, 19.917], [8.992, 1.074, 20.11], [0.321, 6.155, 21.935], [2.07, 2.546, 23.876], [1.602, 3.734, 20.433], [3.82, 2.871, 25.691], [3.82, 1.432, 24.166], [5.57, 5.094, 21.52], [7.32, 8.12, 25.692], [2.069, 5.272, 23.682], [2.07, 9.268, 25.266], [9.284, 3.628, 20.359], [3.815, 6.503, 21.994], [0.319, 6.682, 24.164], [5.571, 9.268, 25.267], [0.318, 1.432, 24.165], [2.069, 7.798, 23.874], [3.82, 0.062, 25.642], [7.055, 7.908, 18.076], [2.129, 1.13, 20.093], [2.091, 10.237, 21.552], [0.406, 7.746, 18.036], [7.319, 1.432, 24.167], [3.819, 6.683, 24.164], [5.576, 10.372, 21.533], [5.417, 2.015, 17.142], [7.534, 2.453, 18.304], [8.999, 6.419, 19.96], [2.061, 7.849, 15.975], [5.826, 10.058, 17.129], [1.849, 4.736, 17.837], [7.99, 5.401, 15.018], [3.488, 2.817, 18.375], [3.705, 0.175, 14.398], [0.892, 5.821, 15.751], [0.075, 6.244, 11.954], [2.077, 0.429, 17.653], [8.835, 0.178, 17.695], [8.976, 4.111, 17.742], [9.051, 7.341, 16.289], [5.915, 5.048, 14.973], [10.205, 4.668, 13.99], [3.205, 5.979, 12.132], [7.563, 7.937, 12.093], [10.371, 10.24, 15.632], [5.609, 3.722, 19.998]]}, "structure_after_r2SCAN": {"cell_angstrom": [10.5, 10.5, 31.0], "elements": "O Si Si O O O Si O O O O Si O Si Si O Si Si O O O Si Si O O O O O O O O O Si O O O Si Si O O O Si O O O O Si O Si O Si O O O O Si O O Si Si O O Si Si O O Si O Si O O O Hf O O Hf O O Hf O O O Hf Hf Hf O O Hf O O Hf O O Hf O O O Hf O O O O O O Hf Hf O O O O O O O O O O O Hf Hf O O O O O O Hf Hf O O Hf O O Hf Hf Hf O O O O Hf O Hf Hf Hf Ba O O Tl O Ba O O Tl O O Tl Ba Tl Ba Tl Ba Tl Ba O O", "tags": "110111100111101011111011101101111001010000000011000001100111110010010000122122112221122122111222111111122111211212221221112122122211222221111221111111111111111111111", "positions_angstrom": [[1.628, 2.665, 9.674], [2.096, 8.343, 9.4], [0.545, 3.571, 8.907], [0.57, 2.736, 12.127], [10.258, 4.399, 10.041], [5.879, 3.76, 12.055], [4.836, 2.441, 11.819], [4.433, 6.752, 5.32], [5.133, 9.379, 5.816], [9.82, 1.193, 10.457], [4.832, 5.44, 9.55], [9.654, 5.66, 10.839], [9.569, 0.908, 13.228], [8.955, 9.348, 6.957], [5.91, 9.498, 17.955], [5.259, 4.156, 5.376], [1.812, 9.698, 11.886], [10.028, 10.03, 14.006], [3.36, 9.264, 12.226], [5.657, 9.942, 10.62], [5.112, 1.892, 10.277], [8.358, 6.497, 8.21], [4.426, 8.937, 10.981], [8.867, 8.935, 13.945], [5.033, 1.477, 13.046], [4.256, 7.725, 7.757], [8.932, 6.606, 9.719], [8.301, 5.209, 11.795], [6.817, 6.023, 8.134], [3.262, 3.011, 11.748], [0.902, 9.565, 13.187], [5.916, 9.874, 19.605], [5.878, 0.65, 9.521], [9.848, 2.943, 7.933], [9.446, 10.3, 8.171], [5.041, 7.536, 11.381], [4.066, 5.213, 5.754], [1.892, 2.293, 11.229], [5.896, 3.523, 7.786], [5.955, 1.586, 5.861], [10.474, 4.151, 5.643], [6.244, 3.152, 6.24], [1.408, 8.662, 7.994], [2.59, 8.597, 5.753], [10.284, 9.016, 6.031], [8.441, 7.936, 7.53], [7.385, 3.899, 11.44], [8.311, 2.7, 11.973], [6.064, 0.06, 6.474], [7.864, 3.404, 6.054], [1.165, 8.214, 6.46], [2.559, 4.74, 5.306], [1.379, 4.453, 7.81], [7.444, 0.992, 9.418], [1.993, 0.709, 11.364], [1.242, 4.994, 6.258], [0.971, 6.608, 6.289], [2.538, 6.736, 9.405], [9.678, 1.832, 11.927], [8.835, 0.142, 9.644], [8.616, 9.381, 10.527], [7.181, 4.054, 9.856], [9.262, 3.897, 6.718], [3.867, 6.323, 8.547], [3.468, 9.155, 9.674], [5.434, 0.229, 7.974], [4.122, 8.143, 6.159], [1.213, 8.745, 10.694], [6.134, 4.733, 8.848], [9.126, 5.378, 7.36], [7.634, 10.082, 6.317], [3.843, 5.244, 7.353], [4.106, 3.241, 20.159], [5.86, 8.528, 23.734], [5.859, 0.751, 23.54], [0.593, 2.901, 19.991], [9.359, 8.527, 23.732], [7.611, 6.042, 25.495], [0.629, 8.415, 19.868], [0.509, 2.743, 18.01], [9.362, 0.751, 23.541], [0.609, 3.601, 25.545], [9.36, 4.749, 25.122], [9.23, 5.913, 21.425], [7.581, 3.203, 20.214], [4.109, 6.042, 25.495], [9.358, 3.277, 23.732], [4.094, 8.476, 20.022], [4.109, 8.85, 25.547], [7.609, 3.6, 25.55], [9.388, 10.915, 21.447], [0.618, 1.89, 21.858], [9.404, 9.642, 19.735], [9.361, 9.998, 25.124], [0.61, 8.85, 25.547], [0.61, 0.792, 25.498], [0.618, 9.814, 21.603], [2.494, 5.929, 21.454], [5.882, 7.284, 19.995], [2.352, 9.622, 19.799], [7.641, 7.205, 21.864], [7.549, 1.92, 21.879], [4.53, 8.63, 17.954], [0.608, 6.042, 25.495], [2.36, 4.748, 25.122], [7.651, 8.44, 20.08], [4.126, 4.696, 21.597], [5.799, 1.981, 19.885], [7.609, 0.791, 25.498], [4.191, 9.881, 21.522], [7.582, 4.694, 21.651], [9.361, 6.002, 23.538], [4.115, 1.906, 21.883], [2.36, 0.75, 23.54], [5.86, 6.002, 23.539], [5.86, 3.277, 23.735], [7.573, 9.879, 21.542], [5.86, 4.748, 25.122], [7.609, 7.413, 24.022], [2.544, 7.08, 19.801], [9.286, 1.764, 19.98], [0.614, 6.88, 21.752], [2.36, 3.276, 23.732], [1.927, 4.408, 20.293], [4.11, 3.601, 25.548], [4.109, 2.162, 24.023], [5.864, 5.817, 21.374], [7.61, 8.85, 25.549], [2.359, 6.002, 23.539], [2.36, 9.998, 25.123], [9.617, 4.323, 20.241], [4.1, 7.218, 21.861], [0.609, 7.412, 24.021], [5.86, 9.998, 25.124], [0.608, 2.162, 24.022], [2.359, 8.528, 23.731], [4.11, 0.792, 25.498], [7.331, 8.664, 17.963], [2.428, 1.811, 19.914], [2.376, 10.943, 21.415], [0.708, 8.176, 17.962], [7.609, 2.162, 24.024], [4.109, 7.413, 24.021], [5.855, 11.109, 21.392], [5.726, 2.747, 16.988], [7.828, 3.077, 18.168], [9.234, 7.107, 19.821], [2.135, 8.665, 15.884], [6.048, 10.75, 16.963], [2.218, 5.686, 17.625], [8.088, 5.683, 15.008], [3.757, 3.526, 18.198], [5.212, -0.508, 14.274], [1.063, 6.403, 15.536], [0.135, 6.299, 11.876], [2.447, 1.413, 17.425], [9.091, 0.742, 17.598], [9.377, 4.635, 17.611], [9.238, 7.743, 16.277], [6.0, 5.664, 14.79], [10.345, 4.988, 14.031], [3.14, 6.052, 12.146], [7.614, 7.921, 12.01], [10.432, 10.292, 15.538], [5.891, 4.448, 19.839]]}, "run_times": ["melt and quench of 2 cells with the learned potential PET-MAD, 64 runs (165 atoms): 3,746 to 5,618 s each on 4 vCPUs (AMD EPYC).", "r²SCAN relaxation, 124 runs (165 atoms): 135 to 843 s each on 16 vCPUs (AMD EPYC, Intel Xeon).", "HSE06 single point, 4 runs (165 atoms): 507 to 550 s each on 16 vCPUs (AMD EPYC)."]}